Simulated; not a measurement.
{"formula": "BaMg11Zn", "space_group": "C2/m", "property": "Bader charges", "method": {"name": "r²SCAN, with Bader's analysis of the density", "program": "our DFT code", "known_error": "In our tests on over 100 crystals, our DFT code's and VASP's mean charges of an element differed by 0.01 e in the median, and by about 0.3 e at most, in perchlorates, where our DFT code's match a calculation with all the electrons."}, "notes": ["A Bader charge is not an oxidation state: in a salt it's usually smaller, and in an alloy it also counts how the atoms share the space.", "Our own script averages the atoms' charges, and gives any maximum of the density on a bond between two like atoms of a non-metal or metalloid to those atoms.", "Electrons between the atoms, as in an electride, count as an atom's unless the density has a maximum there."], "caution": "Some of these results are doubtful; see the notes after them.", "values": {"mean_charges_e": {"Ba": 1.0, "Mg": null, "Zn": -3.66}, "mean_basin_volumes_Å3": {"Ba": 30.9, "Mg": 18.6, "Zn": 54.7}, "electrons_outside_the_atoms_per_formula_unit": null}, "structure": {"cell": {"a": 5.786, "b": 14.805, "c": 7.874, "beta": 109.79}, "sites": [["Ba", "2a", 0, 0, 0], ["Mg", "2c", 0, 0, 0.5], ["Mg", "4e", 0.25, 0.25, 0], ["Mg", "8j", 0.1023, 0.3915, 0.2304], ["Mg", "8j", 0.1727, 0.1767, 0.3593], ["Zn", "2d", 0, 0.5, 0.5]], "relaxed_in": "r²SCAN", "starting_structure": "a calculated one from the Alexandria database"}, "ground_state": {"method": "r²SCAN", "program": "our DFT code", "energy_above_hull_meV_per_atom": 19, "magnetic_order": "none"}, "notes_on_the_results": {"notes": ["The density has maxima away from the nuclei, whose 2.67 electrons per formula unit belong to no atom.", "Some are so faint that a small change of the density could remove them. Mg has +0.48 e with them and about +0.24 without, so its charge is not settled.", "The basins leave out 9% of the cell, where the density is under 0.001 electrons per bohr³ or belongs to no atom."]}, "run_times": {"this_property": ["Our DFT code, r²SCAN single point with Bader charges (13 atoms, 324 k-points): 50 s on 16 vCPUs (AMD EPYC)."]}}